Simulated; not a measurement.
{"formula": "ZrRhCu", "space_group": "Cmcm", "property": "optical response and colour of a metal", "method": {"name": "r²SCAN", "program": "dft", "known_error": "In our tests on 21 metals, its reflectance near 633 nm missed the measured one by 4 percentage points in the median, but by 19 to 28 in copper, TiN and AuAl₂, and in an earlier test by 38 in VN."}, "notes": ["The spectrum is that of independent particles, without local fields or spin–orbit coupling. The free electrons' damping isn't calculated, but taken as 0.1 eV. The transitions between bands are smeared by 0.1 eV, and their lifetimes, which would smooth peaks and dips, are left out.", "A reflectance is a flat surface's at normal incidence, and the colour is that of its mirror reflection in daylight. They and ε are means over polarisations. The film is free-standing and has that mean ε, and the sunlight is AM1.5G. The sphere is far smaller than the wavelength, and a value for a range is a mean over photon energy.", "r²SCAN puts the filled d bands of Cu too high, so any transitions from them begin too low, in a true metal by some tenths of an eV.", "The lowest plasmon is taken as the first energy at which ε₁ rises through zero with an ε₂ under 2, or under 5 if that zero is sharp. The strongest peak of energy loss can lie far higher. Over 8 eV ε₁ often grazes zero, so the plasmon can be many eV wide, and another zero could have counted. Its energy hasn't been tested against measurement."], "structure": {"cell": {"a": 4.198, "b": 9.048, "c": 5.087}, "sites": [["Zr", "4c", 0, 0.2921, 0.25], ["Rh", "4c", 0, 0.6015, 0.25], ["Cu", "4a", 0, 0, 0]], "relaxed_in": "r²SCAN", "starting_structure": "a calculated one from the Alexandria database"}, "values": {"unscreened_plasma_energy_of_free_electrons_eV": 3.94, "least_unscreened_plasma_energy_over_polarisations_eV": 3.65, "polarisation_of_plasmon_and_onset": "along a", "lowest_plasmon_eV": 10.77, "interband_onset_eV": null, "reflectance_percent": {"450 nm": 51, "550 nm": 52, "633 nm": 55, "650 nm": 56}, "permittivity_at_633_nm": {"ε1": -0.97, "ε2": 21}, "interband_ε2": {"0.5 eV": 112, "0.75 eV": 47, "1 eV": 29, "1.25 eV": 21, "1.5 eV": 23, "2 eV": 20, "3 eV": 17, "5 eV": 10}, "plasmonic_quality_−ε1/ε2_at_633_nm": 0.05, "colour_CIELAB": {"L*": 78, "a*": 1, "b*": 1, "C*": 2}, "sunlight_absorbed_by_an_opaque_piece_percent": 41, "daylight_through_a_10_nm_film_percent": 23, "width_of_hyperbolic_range_eV": 0.0, "absorption_of_a_small_sphere_in_water_um2_per_um3": {"400 to 700 nm": 13, "700 to 1350 nm": 5.5}, "mean_interband_ε2_from_800_to_2500_nm": 39}, "ground_state": {"method": "r²SCAN", "program": "dft", "energy_above_hull_meV_per_atom": 10, "magnetic_order": "none"}, "notes_on_the_results": {"notes": ["The free electrons' plasma energy is 3.94 eV (4.1 along a, 3.6 along b and 4.0 along c). The plasmon is given for light polarised along a, where the crystal conducts best. That polarisation's ε₁ first rises through zero at 2.06 eV, but with an ε₂ of 16 that is too damped to count as a plasmon. The lowest zero that is sharp, or has little loss, is the plasmon at 10.77 eV.", "For light polarised along a, the ε₂ of the transitions between bands is already over 1 at 0.3 eV, the lowest energy that is looked at, so no onset is given. A clear window, in which it stays under 1 just above the plasmon, is looked for only where the plasmon lies under 5 eV.", "At 633 nm, by axis, ε is −0.88 + 16i along a, 3.7 + 22i along b and −5.7 + 25i along c. Depending on the polarisation, it reflects 52% along a, 53% along b and 62% along c, a contrast of 10 points.", "The absorption of a small sphere of it in water has no strong, clear peak between 0.5 and 5 eV, but rises to 51 μm² per μm³ by 5 eV. The sphere's plasmon needs ε₁ near −3.5 and a small ε₂.", "From 1.21 eV to 3.24 eV, ε₁ is negative for one polarisation and positive for another, and that is the widest of several such stretches. But to count as hyperbolic it has to be larger in size than ε₂ in both, and no such range is 0.05 eV wide. Within that stretch it comes nearest at 1.47 eV, where ε is −5.2 + 16i along a, 6.6 + 21i along b and 3.0 + 34i along c."]}, "run_times": {"this_property": ["r²SCAN single point with independent-particle optics (6 atoms, 672 k-points, 336-point k-mesh for the optics, 99 bands, k·p interpolation between the k-points): 69 s on 4 vCPUs (AMD EPYC)."]}}